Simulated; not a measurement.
{"molecule": "Fe(chd)(CO)2", "what": "How dicarbonyl(1,3-cyclohexadiene)iron ionises, takes up an electron and breaks into ions, in the gas", "formula": "C8H8FeO2", "ligands": {"chd": "1,3-cyclohexadiene", "CO": "carbonyl"}, "about": "Each species is calculated as one molecule in vacuum, in its lowest form found. Molecules are chosen to fill series, and some have never been made.", "series": ["The ions of Fe(CO)2L (L neutral), in the gas", "The ions of Fe(chd)(CO)ₙ, in the gas", "Ions by the loss of L from Fe(CO)2L (L neutral), in the gas", "Ions by the loss of chd from Fe(chd)(CO)ₙ, in the gas", "Ions by the loss of CO from Fe(CO)2L (L neutral), in the gas"], "method": {"program": "PySCF 2.15.1, with density fitting. Our own code converges most of its orbitals, by direct minimisation, moves the atoms, and does some of its sums in a faster order.", "structures": "Relaxed in ωB97X-D3(BJ) and def2-TZVP (def2-SVP on C and H past 12 atoms), with core potentials beyond Kr, and with diffuse s and p functions for an anion. Differences of its forces gave the harmonic vibrations. Hirshfeld's charges and spins rest on spherical, spin-restricted Hartree–Fock atoms in their ground configurations, with fractional fillings.", "search": "A neutral's shapes, conformers and spins were searched with the learned potential OrbMol-v2, and then with DFT. Each ion was relaxed in its likely spins, first in def2-SVP, from the neutral's structure, from forms that the potential proposed and, with up to 8 atoms, from stretched and bent ones. It's the lowest form that any start reached, even if its bonds changed. Other isomers weren't searched for, and may lie lower.", "energies": "Differences of single points on those structures, with all electrons and scalar relativity (X2C), in x2c-TZVPPall with diffuse s, p and d functions (on H, x2c-TZVPall with a diffuse s). Each electronic state is the lowest found in ωB97X-D3(BJ), and the other methods start from it. Open shells are unrestricted, and so is a singlet where that was found to lower it. The main method is ωB97M-V, whose VV10 term is added after convergence, and B2GP-PLYP is a double hybrid. Each species has the spin that is lowest in ωB97M-V, unless all three other functionals put another lower. PBE0, and r²SCAN more so, tend to spread a hole or an extra electron too widely, which makes such ions too stable. An anion counts only if it holds its electron, in ωB97M-V and at its own structure, since the energy of one that doesn't depends on the basis.", "shared_terms": "Every method's value includes the same spin–orbit shift, from two-component X2C with Boettger's screening, in a split-valence basis, with 30% exact and 70% non-collinear Slater exchange, whose spin part is scaled where a transition metal's spin would otherwise change. In tests that scaling itself lowered a state by up to 0.14 eV (2% of an ionisation energy), and which states had it isn't recorded. The shift can also miss much of a degenerate level's lowering, which matters most in small radicals of heavy metals. Adiabatic values and thresholds are for 0 K, with the same unscaled zero-point energies. Vertical ones have none. An affinity is positive where the anion lies below the neutral.", "neutrals_whose_search_was_refined_in_PBE0-D3(BJ)_in_dft": ["Fe(chd)(CO)2", "Fe(CO)2", "chd", "CO"]}, "checks_against_measurements": ["On 24 measured vertical ionisation energies of transition metals' compounds (d⁰ and d¹⁰ halides and oxides, metallocenes and two carbonyls), ωB97M-V is off by a mean of 0.22 eV (2.3%), which passes the limit of 5% that was set beforehand, as do its trends. It had no case like this one, so this counts as unchecked.", "On 23 measured adiabatic ionisation energies of transition metals' compounds (small oxides, carbonyls, Cp compounds and three monofluorides), ωB97M-V is off by a mean of 0.22 eV (2.9%), which passes the limit of 5% that was set beforehand, as do its trends. It had no case like this one, so this counts as unchecked.", "On 36 measured adiabatic electron affinities of transition metals' compounds (mostly oxides and carbonyls, with only two halides), ωB97M-V is off by a mean of 0.20 eV (9.8%), which passes the limit of 12% that was set beforehand, as do its trends. It had no case like this one, so this counts as unchecked.", "On 14 measured vertical detachment energies (two thirds of them of metal halides' closed-shell anions), ωB97M-V is off by a mean of 0.13 eV (2.7%), but that is too few to judge. It gave no value for 1 more. Its mean signed error is -2.0%, and its largest is 0.22 eV. Its differences between related molecules are 17% off, and 5 of the 5 that are clearly not zero have the right sign. The other methods' mean errors are PBE0-D3(BJ) 11.1% on 14, r²SCAN-D4 15.0% on 14, B2GP-PLYP-D3(BJ) 5.4% on 14, CCSD(T) 1.2% on 14.", "On 16 measured thresholds of dissociative ionisation (of halomethanes, three hydrides and three carbonyls), ωB97M-V is off by a mean of 0.25 eV (2.1%), which passes the limit of 3% that was set beforehand, as do its trends. It had no case like this one, so this counts as unchecked.", "Vertical affinities and the other thresholds have no check of their own."], "check_of_the_search": "120 of these molecules, of up to 25 atoms, were drawn at random and calculated again from other starts, with twice the search. Of 63 main-group ones, 59 kept their ionisation energies and adiabatic affinity within 0.05 eV (about 0.5% of an ionisation energy), and in 1 a value changed by over 0.2 eV or only one search found the ion. Of 57 with a transition metal, 54 kept their ionisation energies and adiabatic affinity within 0.05 eV (about 0.5% of an ionisation energy), and in none a value changed by over 0.2 eV or only one search found the ion.", "check_in_a_second_code": "Psi4 1.11 repeated ωB97M-V's single points for 56 small molecules drawn at random, from its own first guess and with no search for the electronic state. Of 99 adiabatic ionisation energies and affinities, 88 agree within 0.02 eV (about 0.2% of an ionisation energy, or 1% of an affinity), and 9 differ by over 0.1 eV. In 8 of those Psi4's total energies are the higher, as they would be if it stopped in a higher state. The median difference is 0.3 meV. ", "doubts": ["Some of these results are doubtful; see the notes after them."], "ionisation": {"vertical_ionisation_energy": {"eV": {"ωB97M-V": 7.23, "PBE0-D3(BJ)": 7.24, "r²SCAN-D4": 7.47, "B2GP-PLYP-D3(BJ)": 8.16}, "agreement": "They agree on its sign, and span 0.93 eV (13% of ωB97M-V's).", "of_which_eV": {"spin–orbit": 0.0}}, "adiabatic_ionisation_energy": {"eV": {"ωB97M-V": 6.08, "PBE0-D3(BJ)": 6.19, "r²SCAN-D4": 6.55, "B2GP-PLYP-D3(BJ)": 6.94}, "agreement": "They agree on its sign, and span 0.86 eV (14% of ωB97M-V's).", "of_which_eV": {"zero-point": -0.02, "spin–orbit": 0.0}}, "the_ion's_relaxation_from_the_neutral's_structure_in_ωB97M-V_eV": -1.12, "the_orbital_that_is_emptied_in_ωB97M-V": {"percent_on": {"Fe 3d": 81, "C 2p": 11, "O 2p": 5}, "rms_radius_Å": 1.2, "without_that_electron_it_is_a": "doublet"}}, "attachment": {"vertical_electron_affinity": {"eV": {"ωB97M-V": 1.06, "PBE0-D3(BJ)": 1.24, "r²SCAN-D4": 1.29, "B2GP-PLYP-D3(BJ)": 1.29}, "agreement": "They agree on its sign, and span 0.23 eV (22% of ωB97M-V's).", "of_which_eV": {"spin–orbit": 0.0}}, "adiabatic_electron_affinity": {"eV": {"ωB97M-V": 1.52, "PBE0-D3(BJ)": 1.74, "r²SCAN-D4": 1.81, "B2GP-PLYP-D3(BJ)": 0.86}, "agreement": "They agree on its sign, and span 0.95 eV (62% of ωB97M-V's).", "of_which_eV": {"zero-point": 0.09, "spin–orbit": 0.0}}, "anion's_vertical_detachment_energy": {"eV": {"ωB97M-V": 1.95, "PBE0-D3(BJ)": 1.99, "r²SCAN-D4": 2.21, "B2GP-PLYP-D3(BJ)": 2.22}, "agreement": "They agree on its sign, and span 0.27 eV (14% of ωB97M-V's).", "of_which_eV": {"spin–orbit": 0.0}}, "the_ion's_relaxation_from_the_neutral's_structure_in_ωB97M-V_eV": -0.37, "the_extra_electron's_orbital_in_the_relaxed_anion_in_ωB97M-V": {"percent_on": {"Fe 3d": 56, "C 2p": 26, "O 2p": 13}, "rms_radius_Å": 1.6, "without_that_electron_it_is_a": "triplet"}}, "breaking": {"a_threshold_is": "The least energy that an electron has to bring, for two parts at rest in their lowest forms. An ion can appear later than that, since no barrier or rate of breaking is calculated, and attachment happens only at the molecule's resonances, which aren't calculated either. A negative threshold means that the step gives out energy. To break a bond into neutrals or an ion pair, an electron usually has to excite the molecule first, which can take several eV more than the energy given. Only the breaks that are listed were calculated, and another, such as one within a ligand or the loss of H2 or HX, may need less.", "breaks": [{"parts": [{"species": "Fe(CO)2", "name": "dicarbonyliron", "spins": {"Fe(CO)2": "triplet", "Fe(CO)2⁺": "quartet", "Fe(CO)2⁻": "doublet"}, "in_ωB97M-V_eV": {"adiabatic ionisation energy": 6.28, "adiabatic electron affinity": 0.87}}, {"species": "chd", "name": "1,3-cyclohexadiene", "spins": {"chd": "singlet", "chd⁺": "doublet"}, "in_ωB97M-V_eV": {"adiabatic ionisation energy": 7.93}, "notes": ["No form of chd⁻ was found that holds its electron and lies less than 1 eV above chd, in ωB97X-D3(BJ) and without zero-point energy."]}], "thresholds": [{"bond dissociation energy at 0 K": "Fe(chd)(CO)2 → Fe(CO)2 + chd", "eV": {"ωB97M-V": 1.74, "PBE0-D3(BJ)": 1.8, "r²SCAN-D4": 2.71, "B2GP-PLYP-D3(BJ)": 2.5}, "agreement": "They agree on its sign, and span 0.97 eV (56% of ωB97M-V's).", "of_which_eV": {"zero-point": -0.13, "spin–orbit": 0.0}}, {"dissociative ionisation": "e⁻ + Fe(chd)(CO)2 → Fe(CO)2⁺ + chd + 2 e⁻", "eV": {"ωB97M-V": 8.02, "PBE0-D3(BJ)": 8.2, "r²SCAN-D4": 9.35, "B2GP-PLYP-D3(BJ)": 9.33}, "agreement": "They agree on its sign, and span 1.33 eV (17% of ωB97M-V's).", "of_which_eV": {"zero-point": -0.12, "spin–orbit": 0.0}, "dissociation_energy_of_Fe(chd)(CO)2⁺_into_these_in_ωB97M-V_eV": 1.93}, {"dissociative ionisation": "e⁻ + Fe(chd)(CO)2 → Fe(CO)2 + chd⁺ + 2 e⁻", "eV": {"ωB97M-V": 9.66, "PBE0-D3(BJ)": 9.6, "r²SCAN-D4": 10.43, "B2GP-PLYP-D3(BJ)": 10.5}, "agreement": "They agree on its sign, and span 0.90 eV (9% of ωB97M-V's).", "of_which_eV": {"zero-point": -0.16, "spin–orbit": 0.0}, "dissociation_energy_of_Fe(chd)(CO)2⁺_into_these_in_ωB97M-V_eV": 3.58}, {"dissociative attachment": "e⁻ + Fe(chd)(CO)2 → Fe(CO)2⁻ + chd", "eV": {"ωB97M-V": 0.87, "PBE0-D3(BJ)": 0.77, "r²SCAN-D4": 1.48, "B2GP-PLYP-D3(BJ)": 2.35}, "agreement": "They agree on its sign, and span 1.58 eV (182% of ωB97M-V's).", "of_which_eV": {"zero-point": -0.15, "spin–orbit": 0.0}, "dissociation_energy_of_Fe(chd)(CO)2⁻_into_these_in_ωB97M-V_eV": 2.38}, {"ion pair": "e⁻ + Fe(chd)(CO)2 → Fe(CO)2⁻ + chd⁺ + e⁻", "eV": {"ωB97M-V": 8.79, "PBE0-D3(BJ)": 8.57, "r²SCAN-D4": 9.2, "B2GP-PLYP-D3(BJ)": 10.35}, "agreement": "They agree on its sign, and span 1.78 eV (20% of ωB97M-V's).", "of_which_eV": {"zero-point": -0.18, "spin–orbit": 0.0}}]}, {"parts": [{"species": "Fe(chd)(CO)", "name": "carbonyl(1,3-cyclohexadiene)iron", "spins": {"Fe(chd)(CO)": "triplet", "Fe(chd)(CO)⁺": "quartet", "Fe(chd)(CO)⁻": "quartet"}, "in_ωB97M-V_eV": {"adiabatic ionisation energy": 5.93, "adiabatic electron affinity": 0.73}}, {"species": "CO", "name": "carbon monoxide", "spins": {"CO": "singlet", "CO⁺": "doublet"}, "in_ωB97M-V_eV": {"adiabatic ionisation energy": 14.21}, "notes": ["No form of CO⁻ was found that holds its electron and lies less than 1 eV above CO, in ωB97X-D3(BJ) and without zero-point energy."]}], "thresholds": [{"bond dissociation energy at 0 K": "Fe(chd)(CO)2 → Fe(chd)(CO) + CO", "eV": {"ωB97M-V": 1.04, "PBE0-D3(BJ)": 1.13, "r²SCAN-D4": 1.77, "B2GP-PLYP-D3(BJ)": 2.26}, "agreement": "They agree on its sign, and span 1.22 eV (117% of ωB97M-V's).", "of_which_eV": {"zero-point": -0.15, "spin–orbit": 0.0}}, {"dissociative ionisation": "e⁻ + Fe(chd)(CO)2 → Fe(chd)(CO)⁺ + CO + 2 e⁻", "eV": {"ωB97M-V": 6.97, "PBE0-D3(BJ)": 7.24, "r²SCAN-D4": 8.29, "B2GP-PLYP-D3(BJ)": 8.32}, "agreement": "They agree on its sign, and span 1.35 eV (19% of ωB97M-V's).", "of_which_eV": {"zero-point": -0.16, "spin–orbit": 0.0}, "dissociation_energy_of_Fe(chd)(CO)2⁺_into_these_in_ωB97M-V_eV": 0.89}, {"dissociative ionisation": "e⁻ + Fe(chd)(CO)2 → Fe(chd)(CO) + CO⁺ + 2 e⁻", "eV": {"ωB97M-V": 15.26, "PBE0-D3(BJ)": 15.11, "r²SCAN-D4": 15.6, "B2GP-PLYP-D3(BJ)": 16.29}, "agreement": "They agree on its sign, and span 1.18 eV (8% of ωB97M-V's).", "of_which_eV": {"zero-point": -0.15, "spin–orbit": 0.0}, "dissociation_energy_of_Fe(chd)(CO)2⁺_into_these_in_ωB97M-V_eV": 9.18}, {"dissociative attachment": "e⁻ + Fe(chd)(CO)2 → Fe(chd)(CO)⁻ + CO", "eV": {"ωB97M-V": 0.31, "PBE0-D3(BJ)": 0.29, "r²SCAN-D4": 0.83, "B2GP-PLYP-D3(BJ)": 1.64}, "agreement": "They agree on its sign, and span 1.35 eV (435% of ωB97M-V's).", "of_which_eV": {"zero-point": -0.24, "spin–orbit": 0.0}, "dissociation_energy_of_Fe(chd)(CO)2⁻_into_these_in_ωB97M-V_eV": 1.83}, {"ion pair": "e⁻ + Fe(chd)(CO)2 → Fe(chd)(CO)⁻ + CO⁺ + e⁻", "eV": {"ωB97M-V": 14.53, "PBE0-D3(BJ)": 14.27, "r²SCAN-D4": 14.67, "B2GP-PLYP-D3(BJ)": 15.66}, "agreement": "They agree on its sign, and span 1.39 eV (10% of ωB97M-V's).", "of_which_eV": {"zero-point": -0.23, "spin–orbit": 0.0}}]}], "notes": ["In ωB97M-V the lowest dissociative ionisation here is e⁻ + Fe(chd)(CO)2 → Fe(chd)(CO)⁺ + CO + 2 e⁻, at 6.97 eV. It's the lowest in the other methods too.", "In ωB97M-V the lowest dissociative attachment here is e⁻ + Fe(chd)(CO)2 → Fe(chd)(CO)⁻ + CO, at 0.31 eV. It's the lowest in the other methods too."]}, "structures": [{"species": "Fe(chd)(CO)2", "spin": "singlet", "spins_relaxed": ["singlet", "triplet"], "electronic_energies_of_other_low_spins_over_this_one_eV": {"triplet": {"ωB97M-V": 0.03, "PBE0-D3(BJ)": -0.07, "r²SCAN-D4": 0.29, "B2GP-PLYP-D3(BJ)": 1.36, "note": "This is a mixture of spins (⟨S²⟩ is 2.16 in ωB97M-V), so the pure triplet's gap may differ much."}}, "in_ωB97X-D3(BJ)": {"parts": [{"part": "Fe", "count": 1, "Hirshfeld_charge_e": 0.09}, {"part": "chd", "count": 1, "distances_Å": {"Fe–C": [1.998, 2.018, 2.035, 2.078]}, "Hirshfeld_charge_e": -0.05}, {"part": "CO", "count": 1, "distances_Å": {"Fe–C": 1.801}, "Hirshfeld_charge_e": -0.02}, {"part": "CO", "count": 1, "distances_Å": {"Fe–C": 1.775}, "Hirshfeld_charge_e": -0.03}], "angles_degrees": {"C–Fe–C": [100], "C–Fe–chd": [121, 122]}, "zero_point_energy_eV": 3.913, "atoms_Å": "Fe 0.000 0.000 0.000; C 1.950 -2.014 -0.799; C 1.914 -0.972 -1.936; C 0.618 -0.174 -1.892; C -0.632 -0.874 -1.705; C -0.587 -1.832 -0.665; C 0.659 -1.970 0.011; H 2.805 -1.832 -0.130; H 2.090 -3.030 -1.207; H 2.765 -0.277 -1.851; H 2.013 -1.459 -2.923; H 0.593 0.694 -2.560; H -1.565 -0.620 -2.216; H -1.512 -2.272 -0.275; H 0.655 -2.569 0.929; C -0.833 1.561 -0.335; O -1.335 2.550 -0.616; C 1.503 0.606 0.724; O 2.537 0.968 1.059"}}, {"species": "Fe(chd)(CO)2⁺", "spin": "doublet", "⟨S²⟩_in_ωB97M-V": 0.77, "spins_relaxed": ["doublet", "quartet"], "electronic_energies_of_other_low_spins_over_this_one_eV": {"quartet": {"ωB97M-V": 0.26, "PBE0-D3(BJ)": 0.31, "r²SCAN-D4": 0.81, "B2GP-PLYP-D3(BJ)": 0.67}}, "starts_relaxed": {"by the learned potential": 44, "by DFT": 4}, "in_ωB97X-D3(BJ)": {"parts": [{"part": "Fe", "count": 1, "Hirshfeld_charge_e": 0.13, "Hirshfeld_spin": 1.07}, {"part": "chd", "count": 1, "distances_Å": {"Fe–C": [2.096, 2.122, 2.131, 2.241]}, "Hirshfeld_charge_e": 0.6, "Hirshfeld_spin": -0.02}, {"part": "CO", "count": 2, "distances_Å": {"Fe–C": 1.851}, "Hirshfeld_charge_e": 0.13, "Hirshfeld_spin": -0.02}], "angles_degrees": {"C–Fe–C": [95], "C–Fe–chd": [132, 133]}, "zero_point_energy_eV": 3.889, "atoms_Å": "Fe 0.000 0.000 0.000; C -1.534 1.102 -1.455; C -0.732 0.583 -2.650; C 0.626 0.130 -2.148; C 1.355 0.936 -1.297; C 0.667 1.946 -0.518; C -0.717 1.943 -0.504; H -2.460 1.622 -1.742; H -1.923 0.212 -0.876; H -0.586 1.366 -3.414; H -1.267 -0.245 -3.134; H 1.134 -0.697 -2.652; H 2.417 0.745 -1.110; H 1.226 2.598 0.158; H -1.244 2.605 0.189; C 0.041 -1.849 -0.094; O 0.045 -2.974 -0.195; C -0.767 0.061 1.694; O -1.220 0.131 2.726"}}, {"species": "Fe(chd)(CO)2⁻", "spin": "doublet", "⟨S²⟩_in_ωB97M-V": 0.81, "starts_relaxed": {"by the learned potential": 22, "by DFT": 2}, "in_ωB97X-D3(BJ)": {"parts": [{"part": "Fe", "count": 1, "Hirshfeld_charge_e": -0.03, "Hirshfeld_spin": 1.15}, {"part": "chd", "count": 1, "distances_Å": {"Fe–C": [2.032, 2.046, 2.092, 2.127]}, "Hirshfeld_charge_e": -0.5, "Hirshfeld_spin": -0.04}, {"part": "CO", "count": 1, "distances_Å": {"Fe–C": 1.741}, "Hirshfeld_charge_e": -0.23, "Hirshfeld_spin": -0.06}, {"part": "CO", "count": 1, "distances_Å": {"Fe–C": 1.77}, "Hirshfeld_charge_e": -0.25, "Hirshfeld_spin": -0.05}], "angles_degrees": {"C–Fe–C": [99], "C–Fe–chd": [126, 131]}, "zero_point_energy_eV": 3.824, "atoms_Å": "Fe 0.000 0.000 0.000; C 1.866 2.274 -0.321; C 1.837 1.973 1.196; C 0.541 1.283 1.607; C -0.693 1.647 0.997; C -0.652 1.880 -0.416; C 0.636 1.710 -1.024; H 1.932 3.371 -0.482; H 2.773 1.843 -0.778; H 2.687 1.325 1.471; H 1.972 2.915 1.768; H 0.502 0.953 2.653; H -1.648 1.613 1.530; H -1.572 2.039 -0.988; H 0.671 1.748 -2.121; C 1.313 -1.143 0.034; O 2.196 -1.901 0.127; C -1.351 -1.120 0.230; O -2.233 -1.866 0.409"}}], "notes_on_the_results": {"doubts": ["The double hybrid lies 1.15 eV outside the other functionals' range for e⁻ + Fe(chd)(CO)2 → Fe(CO)2⁻ + chd⁺ + e⁻ (and over 0.6 eV for the adiabatic electron affinity, the vertical ionisation energy and 4 more thresholds). Either side may be wrong, as where one determinant describes a species badly.", "The methods disagree on the spin of Fe(chd)(CO)2: the triplet is lower in PBE0-D3(BJ), by up to 0.07 eV. The relaxed Fe(chd)(CO)2 is taken as the singlet in every method.", "In the reference determinant of B2GP-PLYP-D3(BJ), Fe(chd)(CO)2⁻ is a mixture of spins (⟨S²⟩ is 1.79, against 0.75 for a pure doublet), which makes B2GP-PLYP-D3(BJ) less sure.", "In the reference determinant of B2GP-PLYP-D3(BJ), Fe(CO)2 is a mixture of spins (⟨S²⟩ is 2.42, against 2.00 for a pure triplet), which makes B2GP-PLYP-D3(BJ) less sure.", "The methods disagree on the spin of Fe(CO)2⁻: the quartet is lower in r²SCAN-D4, by up to 0.31 eV. The relaxed Fe(CO)2⁻ is taken as the doublet in every method.", "In ωB97M-V, Fe(CO)2⁻ is a mixture of spins (⟨S²⟩ is 2.08, against 0.75 for a pure doublet), and no energy is corrected for that.", "In ωB97M-V, Fe(chd)(CO) is a mixture of spins (⟨S²⟩ is 2.23, against 2.00 for a pure triplet), and no energy is corrected for that.", "In the reference determinant of B2GP-PLYP-D3(BJ), Fe(chd)(CO)⁻ is a mixture of spins (⟨S²⟩ is 4.36, against 3.75 for a pure quartet), which makes B2GP-PLYP-D3(BJ) less sure.", "In the reference determinant of B2GP-PLYP-D3(BJ), Fe(chd)(CO)2⁺ at the neutral's structure is a mixture of spins (⟨S²⟩ is 1.36, against 0.75 for a pure doublet), which makes B2GP-PLYP-D3(BJ) less sure.", "In the reference determinant of B2GP-PLYP-D3(BJ), Fe(chd)(CO)2⁻ at the neutral's structure is a mixture of spins (⟨S²⟩ is 0.96, against 0.75 for a pure doublet), which makes B2GP-PLYP-D3(BJ) less sure.", "In the reference determinant of B2GP-PLYP-D3(BJ), Fe(chd)(CO)2 at the anion's structure is a mixture of spins (⟨S²⟩ is 2.61, against 2.00 for a pure triplet), which makes B2GP-PLYP-D3(BJ) less sure.", "In B2GP-PLYP-D3(BJ) the vertical affinity is above the adiabatic one, by up to 0.52 eV in electronic energy, which a method's own lowest structures and states couldn't give. These are single points on ωB97X-D3(BJ)'s, so at least one of the two values is poor there."]}, "run_times": ["ωB97X-D3(BJ) relaxations of a neutral species, with its vibrations, and its single points in four functionals and with spin–orbit coupling, and its ions at that structure, its Hartree–Fock orbitals and its dipole in small fields, in PySCF (19 atoms): 1,639 s on 16 vCPUs (Intel Xeon).", "search over the ions' shapes, conformers and spins, with the learned potential OrbMol-v2, 4 runs (5 to 19 atoms): 21 to 164 s each on 4 vCPUs (AMD EPYC).", "ωB97X-D3(BJ) relaxations of a cation, with its vibrations, and its single points in four functionals and with spin–orbit coupling, in PySCF (19 atoms): 2,221 s on 16 vCPUs (AMD EPYC).", "ωB97X-D3(BJ) relaxations of an anion, with its vibrations, and its single points in four functionals and with spin–orbit coupling, in PySCF (19 atoms): 2,823 s on 16 vCPUs (AMD EPYC).", "ωB97X-D3(BJ) relaxations of a neutral species, with its vibrations, and its single points in four functionals and with spin–orbit coupling, and its ions at that structure, its Hartree–Fock orbitals and its dipole in small fields, in PySCF, 3 runs (2 to 14 atoms): 21 to 903 s each on 4 vCPUs (AMD EPYC).", "ωB97X-D3(BJ) relaxations of a cation, with its vibrations, and its single points in four functionals and with spin–orbit coupling, in PySCF, 3 runs (2 to 14 atoms): 26 to 600 s each on 4 vCPUs (AMD EPYC).", "ωB97X-D3(BJ) relaxations of an anion, with its vibrations, and its single points in four functionals and with spin–orbit coupling, in PySCF (5 atoms): 988 s on 4 vCPUs (AMD EPYC).", "ωB97X-D3(BJ) relaxations of an anion, in PySCF, 2 runs (2 to 14 atoms): 14 to 157 s each on 4 vCPUs (AMD EPYC).", "search over shapes, conformers and spins, with the learned potential OrbMol-v2 (17 atoms): 57 s on 4 vCPUs (AMD EPYC).", "ωB97X-D3(BJ) relaxations of a neutral species, with its vibrations, and its single points in four functionals and with spin–orbit coupling, and its ions at that structure, its Hartree–Fock orbitals and its dipole in small fields, in PySCF (17 atoms): 2,636 s on 8 vCPUs (AMD EPYC).", "ωB97X-D3(BJ) relaxations of a cation, with its vibrations, and its single points in four functionals and with spin–orbit coupling, in PySCF (17 atoms): 1,929 s on 8 vCPUs (AMD EPYC).", "ωB97X-D3(BJ) relaxations of an anion, with its vibrations, and its single points in four functionals and with spin–orbit coupling, in PySCF (17 atoms): 2,795 s on 8 vCPUs (AMD EPYC)."]}